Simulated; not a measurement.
{"material": "amorphous SiO₂/largely crystalline HfO₂ with an oxide layer of 75% Ti and 25% Lu", "family": "dipole layers between amorphous silica and largely crystalline hafnia", "design": {"dopant": "Ti", "codopant": "Lu", "share": 25}, "added_cations_1e14_per_cm2": {"Lu": 1.81, "Ti": 5.44}, "method": "Learned potentials made this structure. NEP89 quenched the two films, and PET-MAD relaxed them, and then, with every mass set to 25 u, melted the middle of the stack at 5000 K, held it at 3200 K for 4.5 ps, cooled it to 1400 K in 9 ps and then to 100 K, and relaxed it. r²SCAN at 500 eV (PAW, Γ point, dipole correction) then relaxed it for up to 12 steps, towards 0.12 eV/Å. Atoms tagged 0 stayed where the potentials put them, and those tagged 2 moved as one body. The undoped stacks' and crystalline oxides' values were calculated beforehand in the DFT code, with the same PAW files. A threshold shift is the vacuum step of a blank, which is the same stack with a layer of HfO₂, less this stack's.", "check_against_measurements": "This method missed its check: for six elements, differences between mean shifts were 0.32 V off, where 0.25 was allowed and predicting no change gives 0.44. That supports a large change's direction, and not its size. The other quantities are unchecked. No measured shift was compared for Lu. Measured with Ti alone, in other stacks: about +0.25 V for 1 nm of its oxide (Maeng et al., Applied Physics Letters 96, 082905, 2010).", "limits": "There is no silicon channel, gate metal or fixed charge, and the layer was put at the interface by hand. The potentials have no explicit long-range electrostatics. PET-MAD's energies favour large dipoles more than r²SCAN's do, so it probably exaggerates differences between layers. The slab's free faces can set its gap. The melt's height is fixed by an assumed volume for each oxide, which the added thickness mostly repeats.", "note": "This is one small glass. Its step scatters from glass to glass by 0.6 to 1.2 V, depending on the layer, so only the mean of many is a prediction. A state's shares are as the DFT code divides it among the atoms, and another division would give other shares.", "zero_of_the_shifts": "The blank only adds HfO₂ to HfO₂, which should shift nothing, yet its vacuum step lies 0.26 ± 0.05 V from that of the stack with no layer, for an unknown cause. So the zero of these shifts is unsure by about that much, and those from the blank were mostly more negative than the measured ones. This layer's mean shift is negative from the blank and positive from the stack with no layer, so the calculation doesn't show which way it moves a threshold.", "threshold_shift_of_all_cells_V": {"mean": -0.099, "standard_error": 0.064, "cells": 126, "mean_from_the_stack_with_no_layer": 0.167}, "r2SCAN": {"vacuum_step_hafnia_less_silica_eV": -1.468, "slab_gap_eV": 3.054, "highest_filled_state_shares": {"Si": 0.03, "O": 0.92, "Hf": 0.01, "Ti": 0.01, "Lu": 0.04}, "lowest_empty_state_shares": {"Si": 0.0, "O": 0.18, "Hf": 0.01, "Ti": 0.8, "Lu": 0.0}, "threshold_shift_V": -0.615, "largest_force_left_eV_per_angstrom": 0.12, "dopants": {"Lu": {"effective_coordination_number": 5.13, "oxygen_bond_angstrom": 2.207, "share_of_its_oxygens_on_Si": 0.33, "share_of_its_oxygens_on_Hf": 0.44}, "Ti": {"effective_coordination_number": 4.22, "oxygen_bond_angstrom": 1.865, "share_of_its_oxygens_on_Si": 0.23, "share_of_its_oxygens_on_Hf": 0.55}}, "Si_O_Si_bridges": 44, "oxygens_on_one_Si": 8, "O_O_bonds": 0}, "structure_from_the_learned_potentials": {"cell_angstrom": [10.5, 10.5, 29.0], "elements": "Si Si Si O O Si O Si O O O O O Si O Si O Si O O O Si O O Si O O O O O Si Si Si O Si Si O Si O O O O Si O Si O O O O O Si Si O O O Si Si O O O Si O O Si O O O O O O O O Hf O O O Hf O O O O O O O O O O O Hf Hf O O O O Hf O Hf Hf Hf Hf Hf O O O O Hf O Hf O Hf Hf O O O O Hf O O Hf O Hf Hf Hf O O Hf Hf O Hf Hf O O O O Hf O O O O O O O O O O O Ti O O O Ti O O Ti O Ti O O Ti O Ti O O Lu O O Lu", "tags": "10000010011110101010001000001111110011000001101000111111111011110110100012221221221222211111122111212121121212221121112221122111221221211122122111111111111111111111111", "positions_angstrom": [[4.762, 6.182, 12.064], [4.351, 6.326, 8.927], [2.448, 8.462, 8.078], [2.838, 4.144, 6.238], [7.627, 9.33, 5.38], [5.653, 1.527, 7.827], [5.244, 0.693, 9.155], [7.677, 0.293, 6.075], [6.146, 0.677, 6.508], [0.983, 7.664, 12.54], [8.916, 7.027, 12.558], [4.173, 6.17, 10.536], [7.772, 8.428, 16.213], [7.079, 5.138, 6.18], [9.152, 10.361, 11.819], [1.261, 4.443, 6.488], [2.268, 4.09, 10.366], [0.442, 7.311, 6.429], [3.744, 10.327, 11.001], [1.574, 8.473, 6.695], [0.241, 3.421, 5.687], [9.214, 2.897, 6.003], [0.122, 5.056, 12.79], [8.537, 1.519, 5.344], [8.112, 7.9, 6.01], [5.745, 7.101, 8.769], [7.882, 7.853, 7.631], [10.353, 6.924, 7.88], [10.173, 3.694, 10.558], [10.213, 2.454, 12.914], [0.153, 7.458, 9.39], [9.978, 10.23, 10.423], [7.722, 7.195, 11.518], [0.425, 6.073, 10.164], [7.291, 6.694, 8.62], [4.309, 4.074, 6.917], [8.164, 4.155, 12.401], [7.582, 10.096, 12.161], [3.362, 9.729, 8.426], [4.557, 2.524, 7.229], [8.149, 4.062, 5.619], [8.451, 0.153, 7.492], [8.473, 1.536, 8.361], [9.702, 8.69, 9.896], [2.632, 0.069, 9.776], [7.405, 5.312, 7.772], [1.582, 8.221, 9.396], [3.285, 7.091, 7.992], [7.002, 2.208, 8.431], [9.685, 7.836, 5.576], [5.058, 0.883, 10.76], [9.751, 3.832, 12.162], [8.058, 6.602, 10.03], [2.357, 7.194, 18.086], [1.166, 0.199, 13.686], [1.142, 1.796, 13.375], [2.871, 2.658, 10.808], [9.29, 0.983, 9.642], [2.187, 2.186, 12.189], [4.376, 4.826, 8.351], [10.421, 6.645, 13.13], [6.443, 6.354, 12.05], [4.026, 7.314, 12.865], [0.814, 4.543, 9.74], [0.984, 4.418, 8.108], [2.582, 1.669, 9.511], [4.958, 4.724, 12.846], [9.368, 2.627, 7.601], [7.568, 10.017, 13.779], [7.318, 6.586, 5.446], [1.026, 5.926, 5.85], [5.529, 4.662, 5.991], [1.095, 10.153, 19.564], [3.716, 6.455, 21.834], [6.203, 1.209, 23.593], [3.716, 9.954, 21.835], [6.349, 2.991, 19.509], [6.245, 6.455, 21.636], [0.998, 6.451, 21.657], [5.179, 4.678, 20.01], [6.202, 4.706, 23.59], [3.404, 1.201, 23.653], [5.134, 1.202, 20.052], [8.643, 8.203, 23.656], [0.958, 4.702, 23.613], [6.203, 8.211, 23.586], [8.972, 2.948, 21.841], [10.413, 6.732, 14.771], [6.729, 10.035, 19.531], [4.1, 8.172, 18.114], [4.958, 7.968, 19.935], [10.268, 4.723, 19.98], [4.209, 10.13, 13.973], [6.245, 9.962, 21.632], [2.255, 6.452, 23.236], [6.301, 0.765, 15.84], [1.198, 6.31, 19.485], [9.046, 4.659, 18.264], [10.09, 1.2, 22.136], [9.208, 1.373, 18.101], [7.496, 9.953, 23.221], [3.264, 0.339, 16.483], [1.0, 9.953, 21.655], [2.115, 8.386, 15.237], [2.302, 4.721, 19.596], [2.254, 2.95, 23.236], [4.577, 3.32, 15.617], [10.087, 4.7, 22.139], [7.564, 8.087, 19.558], [7.496, 6.453, 23.223], [2.254, 9.952, 23.237], [8.972, 9.951, 21.839], [0.555, 0.465, 17.823], [2.873, 9.651, 18.857], [6.247, 2.951, 21.633], [1.3, 3.037, 19.493], [2.56, 2.69, 17.796], [7.656, 1.381, 19.552], [7.495, 2.949, 23.222], [3.403, 8.202, 23.652], [4.834, 4.704, 22.117], [2.664, 3.566, 16.027], [6.379, 6.321, 19.522], [1.0, 2.946, 21.654], [3.718, 2.953, 21.837], [9.052, 8.028, 18.004], [3.776, 1.056, 18.47], [0.071, 8.577, 16.794], [4.833, 8.206, 22.115], [4.835, 1.204, 22.116], [10.349, 6.244, 17.902], [0.959, 8.204, 23.613], [8.642, 4.699, 23.654], [7.82, 6.304, 17.625], [10.088, 8.202, 22.138], [10.346, 3.122, 17.974], [10.25, 1.257, 19.999], [5.329, 9.985, 18.111], [0.959, 1.204, 23.613], [8.645, 1.199, 23.655], [2.364, 1.338, 19.916], [8.973, 6.452, 21.844], [3.402, 4.704, 23.651], [4.994, 8.318, 16.108], [7.005, 3.369, 14.715], [7.656, 4.657, 19.675], [1.146, 7.069, 16.074], [9.25, 0.709, 15.952], [5.342, 6.501, 17.761], [2.009, 5.391, 16.021], [7.863, 10.2, 15.543], [8.362, 9.992, 18.152], [4.484, 2.392, 11.043], [6.71, 4.673, 13.483], [1.585, 2.434, 14.826], [6.171, 2.669, 16.175], [0.013, 8.29, 19.767], [5.269, 2.456, 17.899], [6.465, 7.034, 16.267], [6.664, 6.015, 14.854], [4.687, 10.12, 15.583], [7.739, 3.086, 17.518], [6.415, 0.614, 11.6], [1.109, 10.296, 15.853], [1.115, 10.397, 10.454], [7.184, 8.709, 11.434], [2.616, 8.829, 13.098]]}, "structure_after_r2SCAN": {"cell_angstrom": [10.5, 10.5, 29.0], "elements": "Si Si Si O O Si O Si O O O O O Si O Si O Si O O O Si O O Si O O O O O Si Si Si O Si Si O Si O O O O Si O Si O O O O O Si Si O O O Si Si O O O Si O O Si O O O O O O O O Hf O O O Hf O O O O O O O O O O O Hf Hf O O O O Hf O Hf Hf Hf Hf Hf O O O O Hf O Hf O Hf Hf O O O O Hf O O Hf O Hf Hf Hf O O Hf Hf O Hf Hf O O O O Hf O O O O O O O O O O O Ti O O O Ti O O Ti O Ti O O Ti O Ti O O Lu O O Lu", "tags": "10000010011110101010001000001111110011000001101000111111111011110110100012221221221222211111122111212121121212221121112221122111221221211122122111111111111111111111111", "positions_angstrom": [[4.595, 6.259, 12.021], [4.351, 6.326, 8.927], [2.448, 8.462, 8.078], [2.838, 4.144, 6.238], [7.627, 9.33, 5.38], [5.653, 1.527, 7.827], [5.218, 0.705, 9.142], [7.677, 0.293, 6.075], [6.146, 0.677, 6.508], [0.775, 7.706, 12.452], [8.711, 7.082, 12.564], [4.028, 6.25, 10.498], [7.55, 8.486, 15.974], [7.079, 5.138, 6.18], [9.092, 10.349, 11.79], [1.261, 4.443, 6.488], [2.208, 4.114, 10.355], [0.442, 7.311, 6.429], [3.706, 10.355, 10.967], [1.574, 8.473, 6.695], [0.241, 3.421, 5.687], [9.214, 2.897, 6.003], [-0.07, 5.104, 12.71], [8.537, 1.519, 5.344], [8.112, 7.9, 6.01], [5.745, 7.101, 8.769], [7.882, 7.853, 7.631], [10.353, 6.924, 7.88], [10.064, 3.748, 10.448], [10.025, 2.499, 12.747], [0.146, 7.475, 9.385], [9.954, 10.23, 10.416], [7.575, 7.255, 11.471], [0.413, 6.098, 10.158], [7.291, 6.694, 8.62], [4.309, 4.074, 6.917], [7.992, 4.221, 12.204], [7.508, 10.138, 12.09], [3.362, 9.729, 8.426], [4.557, 2.524, 7.229], [8.149, 4.062, 5.619], [8.451, 0.153, 7.492], [8.473, 1.536, 8.361], [9.683, 8.707, 9.855], [2.599, 0.077, 9.747], [7.405, 5.312, 7.772], [1.579, 8.233, 9.394], [3.285, 7.091, 7.992], [7.002, 2.208, 8.431], [9.685, 7.836, 5.576], [5.004, 0.919, 10.737], [9.579, 3.896, 12.026], [8.026, 6.612, 10.041], [2.063, 7.348, 17.866], [0.966, 0.264, 13.514], [0.947, 1.86, 13.227], [2.797, 2.672, 10.756], [9.303, 0.998, 9.635], [2.071, 2.216, 12.116], [4.376, 4.826, 8.351], [10.225, 6.688, 13.07], [6.262, 6.457, 11.966], [3.843, 7.369, 12.84], [0.769, 4.572, 9.716], [0.984, 4.418, 8.108], [2.515, 1.673, 9.464], [4.791, 4.772, 12.721], [9.368, 2.627, 7.601], [7.417, 10.048, 13.697], [7.318, 6.586, 5.446], [1.026, 5.926, 5.85], [5.529, 4.662, 5.991], [0.805, 10.305, 19.307], [3.394, 6.625, 21.563], [5.882, 1.379, 23.322], [3.394, 10.125, 21.565], [6.058, 3.161, 19.252], [5.924, 6.626, 21.366], [0.677, 6.621, 21.387], [4.882, 4.847, 19.731], [5.881, 4.876, 23.32], [3.082, 1.371, 23.383], [4.836, 1.362, 19.785], [8.321, 8.373, 23.386], [0.636, 4.872, 23.343], [5.882, 8.382, 23.316], [8.651, 3.118, 21.571], [10.198, 6.778, 14.698], [6.423, 10.212, 19.26], [3.815, 8.331, 17.839], [4.646, 8.131, 19.66], [9.957, 4.897, 19.722], [4.007, 10.277, 13.746], [5.923, 10.132, 21.362], [1.933, 6.622, 22.966], [6.072, 0.903, 15.63], [0.891, 6.454, 19.253], [8.75, 4.821, 18.018], [9.769, 1.37, 21.866], [8.925, 1.55, 17.852], [7.174, 10.123, 22.95], [3.014, 0.493, 16.238], [0.678, 10.123, 21.385], [1.906, 8.508, 15.108], [1.992, 4.874, 19.379], [1.933, 3.121, 22.966], [4.338, 3.421, 15.331], [9.766, 4.87, 21.868], [7.27, 8.285, 19.29], [7.174, 6.623, 22.953], [1.933, 10.122, 22.967], [8.651, 10.121, 21.569], [0.283, 0.667, 17.595], [2.569, 9.802, 18.578], [5.926, 3.121, 21.363], [1.007, 3.184, 19.235], [2.302, 2.862, 17.566], [7.366, 1.533, 19.294], [7.174, 3.119, 22.952], [3.081, 8.372, 23.382], [4.512, 4.875, 21.847], [2.443, 3.702, 15.796], [6.084, 6.483, 19.264], [0.678, 3.116, 21.384], [3.397, 3.124, 21.567], [8.764, 8.18, 17.754], [3.48, 1.211, 18.221], [-0.184, 8.749, 16.616], [4.512, 8.376, 21.844], [4.514, 1.375, 21.846], [10.074, 6.395, 17.644], [0.637, 8.374, 23.343], [8.32, 4.869, 23.384], [7.521, 6.451, 17.431], [9.767, 8.373, 21.868], [10.055, 3.29, 17.725], [9.942, 1.41, 19.741], [5.03, 10.141, 17.848], [0.638, 1.374, 23.343], [8.324, 1.369, 23.385], [2.065, 1.482, 19.673], [8.651, 6.622, 21.574], [3.08, 4.874, 23.381], [4.763, 8.477, 15.856], [6.862, 3.418, 14.52], [7.361, 4.814, 19.433], [0.938, 7.198, 15.966], [9.026, 0.89, 15.718], [5.046, 6.656, 17.507], [1.842, 5.535, 15.852], [7.648, 10.329, 15.461], [7.999, 10.176, 17.767], [4.404, 2.418, 11.006], [6.549, 4.718, 13.317], [1.334, 2.515, 14.678], [5.915, 2.793, 15.946], [-0.302, 8.453, 19.523], [4.99, 2.602, 17.645], [6.2, 7.162, 16.033], [6.437, 6.052, 14.699], [4.462, 10.286, 15.362], [7.452, 3.245, 17.287], [6.378, 0.701, 11.556], [0.862, 10.428, 15.667], [1.097, 10.384, 10.466], [7.088, 8.779, 11.32], [2.415, 8.901, 12.973]]}, "run_times": ["melt and quench of 2 cells with the learned potential PET-MAD, 64 runs (167 atoms): 2,076 to 5,847 s each on 4 vCPUs (AMD EPYC, Intel Xeon).", "r²SCAN relaxation, 128 runs (167 atoms): 122 to 1,165 s each on 16 vCPUs (AMD EPYC, Intel Xeon).", "HSE06 single point, 4 runs (167 atoms): 754 to 1,381 s each on 16 vCPUs (Intel Xeon)."]}